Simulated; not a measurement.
{"formula": "Zr5CuSn3", "space_group": "P6_3/mcm", "property": "Bader charges", "method": {"name": "r²SCAN, with Bader's analysis of the density", "program": "our DFT code", "known_error": "In our tests on over 100 crystals, our DFT code's and VASP's mean charges of an element differed by 0.01 e in the median, and by about 0.3 e at most, in perchlorates, where our DFT code's match a calculation with all the electrons."}, "notes": ["Sites are numbered by element in the order of the structure's list, and are given only where an element's atoms differ by 0.05 e or more.", "A Bader charge is not an oxidation state: in a salt it's usually smaller, and in an alloy it also counts how the atoms share the space.", "Our own script averages the atoms' charges, and gives any maximum of the density on a bond between two like atoms of a non-metal or metalloid to those atoms.", "Electrons between the atoms, as in an electride, count as an atom's unless the density has a maximum there.", "The values leave out spin–orbit coupling."], "values": {"mean_charges_e": {"Zr": 1.19, "Cu": -1.18, "Sn": -1.59}, "charges_of_unlike_sites_e": {"Zr1": 0.98, "Zr2": 1.33}, "mean_basin_volumes_Å3": {"Zr": 16.7, "Cu": 18.7, "Sn": 29.3}}, "structure": {"cell": {"a": 8.651, "c": 5.869}, "sites": [["Zr", "4d", "1/3", "2/3", 0], ["Zr", "6g", 0.2616, 0, 0.25], ["Cu", "2b", 0, 0, 0], ["Sn", "6g", 0.6136, 0, 0.25]], "relaxed_in": "r²SCAN", "starting_structure": "a calculated one from the Materials Project"}, "ground_state": {"method": "r²SCAN", "program": "our DFT code", "energy_above_hull_meV_per_atom": 0, "magnetic_order": "none"}, "run_times": {"this_property": ["Our DFT code, r²SCAN single point with Bader charges (18 atoms, 324 k-points): 17 s on 16 vCPUs (AMD EPYC)."]}}